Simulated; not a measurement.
{"formula": "Ca2ZrTiSi2O10", "space_group": "P-1", "property": "phonon spectrum", "method": {"name": "harmonic phonons by finite displacements in r²SCAN", "program": "The DFT code for the forces and phonopy 4.13 for the interpolation, with our own scripts for the force constants and sums", "known_error": "In our tests of r²SCAN on insulators without moments, the highest optical frequency at Γ, without any longitudinal shift, was typically 1.3% from the measured one (91 crystals) and the entropy at 298 K 1.2% (62), with nine in ten within about 6 and 4%, but one soft polar mode was 30% too low."}, "notes": ["The force constants are from frozen waves at 8 distinct wavevectors, on a superlattice that is at least 10 Å across.", "The LO–TO splitting is from Born charges and ε∞ found by perturbation theory with r²SCAN.", "The optical frequencies at Γ are without the shift of the longitudinal modes.", "The sums over the modes are given whether or not the crystal survives to each temperature, and leave out anharmonicity and thermal expansion.", "An instability between the calculated wavevectors could be missed, as could a weak one to a uniform strain.", "The Debye temperature is that of a Debye spectrum with the same mean frequency, and can lie far from the usual one, which rests on the sound waves.", "The dispersion's lines are in the reciprocal axes of the conventional cell, and run from Γ up to the wave that doubles the primitive cell. A point with * is interpolated, which is least sure for the lowest branches, and can make a real mode imaginary. At ζ = 0 the longitudinal modes have their shift for that direction.", "Wavevectors q are in the reciprocal axes of the conventional cell.", "The remaining notes are on the crystal's structure and ground state.", "In a wide-gap oxide of Ti, V, Nb, Ta, Mo or W, the gap in r²SCAN is typically 0 to 15% below the measured edge of absorption, by our tests."], "structure": {"cell": {"a": 5.415, "b": 5.583, "c": 7.252, "alpha": 104.26, "beta": 102.65, "gamma": 106.41}, "sites": [["Ca", "2i", 0.3373, 0.6684, 0.7041], ["Zr", "1a", 0, 0, 0], ["Ti", "1b", 0, 0, 0.5], ["Si", "2i", 0.323, 0.6858, 0.2556], ["O", "2i", 0.0876, 0.9294, 0.7379], ["O", "2i", 0.0943, 0.6815, 0.3733], ["O", "2i", 0.2724, 0.3915, 0.1113], ["O", "2i", 0.323, 0.8888, 0.1289], ["O", "2i", 0.3894, 0.2396, 0.5691]], "relaxed_in": "r²SCAN", "starting_structure": "a calculated one from the Materials Project"}, "values": {"has_imaginary_modes": false, "highest_frequency_cm-1": 1048, "optical_frequencies_at_gamma_cm-1": [99, 102, 144, 146, 151, 178, 192, 207, 211, 224, 235, 256, 272, 284, 287, 292, 293, 299, 315, 316, 325, 348, 350, 383, 391, 422, 444, 475, 489, 495, 534, 537, 548, 560, 567, 569, 745, 818, 837, 853, 883, 897, 909, 927, 986], "highest_longitudinal_frequency_at_gamma_cm-1": 1028, "frequencies_at_zone_boundary_cm-1": {"q = (1/2, 0, 0)": [51, 100, 104, 112, 132, 150, 178, 188, 191, 199, 200, 212, 228, 229, 244, 258, 263, 266, 267, 284, 293, 320, 329, 336, 354, 378, 392, 411, 440, 448, 469, 493, 505, 522, 541, 557, 560, 565, 604, 753, 832, 861, 867, 908, 913, 916, 960, 968], "q = (1/2, 0, 1/2)": [64, 85, 101, 131, 144, 166, 171, 179, 200, 200, 208, 221, 227, 235, 253, 256, 276, 286, 288, 305, 309, 314, 324, 333, 344, 381, 388, 390, 434, 452, 474, 478, 492, 536, 543, 557, 576, 580, 679, 723, 842, 858, 862, 892, 913, 919, 964, 970], "q = (1/2, 1/2, 1/2)": [65, 94, 132, 133, 159, 159, 175, 186, 191, 202, 216, 223, 246, 247, 258, 267, 276, 285, 288, 296, 301, 302, 315, 328, 347, 370, 388, 392, 440, 451, 471, 497, 519, 523, 534, 555, 575, 578, 679, 690, 840, 858, 860, 885, 906, 918, 956, 1014], "q = (0, 0, 1/2)": [70, 85, 93, 95, 122, 139, 159, 161, 182, 206, 221, 233, 239, 243, 255, 255, 272, 276, 290, 306, 312, 325, 331, 342, 354, 358, 391, 405, 407, 440, 473, 507, 522, 527, 540, 542, 568, 575, 714, 725, 822, 836, 875, 876, 910, 925, 984, 1002], "q = (1/2, 1/2, 0)": [72, 100, 104, 125, 135, 168, 171, 176, 189, 197, 218, 235, 238, 244, 244, 263, 266, 276, 278, 286, 305, 306, 311, 329, 363, 372, 377, 387, 428, 463, 473, 492, 507, 545, 548, 556, 557, 568, 584, 737, 846, 855, 856, 893, 898, 932, 938, 1024], "q = (0, 1/2, 1/2)": [72, 84, 126, 130, 139, 148, 179, 184, 195, 197, 207, 219, 223, 244, 256, 262, 272, 283, 284, 297, 306, 317, 335, 340, 343, 359, 395, 416, 421, 457, 465, 483, 496, 531, 534, 554, 575, 599, 689, 718, 825, 834, 853, 883, 915, 923, 931, 1047], "q = (0, 1/2, 0)": [77, 86, 112, 120, 128, 155, 174, 179, 190, 199, 206, 209, 223, 235, 244, 251, 257, 278, 286, 286, 292, 312, 321, 357, 358, 364, 391, 403, 443, 444, 489, 491, 493, 526, 544, 546, 556, 562, 616, 757, 825, 837, 868, 879, 898, 926, 941, 1043]}, "dispersion_cm-1": {"(ζ, 0, 0)": {"ζ = 0": [0, 0, 0, 102, 103, 144, 147, 151, 178, 192, 207, 224, 228, 236, 257, 272, 284, 288, 293, 299, 313, 316, 325, 348, 349, 378, 383, 422, 442, 458, 476, 489, 505, 534, 537, 560, 567, 569, 575, 745, 837, 853, 883, 885, 909, 927, 964, 986], "ζ = 1/4*": [46, 78, 103, 108, 121, 137, 155, 163, 178, 192, 206, 225, 228, 233, 251, 261, 267, 273, 279, 299, 308, 318, 338, 342, 351, 368, 391, 426, 433, 445, 471, 500, 512, 514, 538, 560, 564, 570, 593, 749, 838, 856, 873, 894, 912, 924, 965, 974], "ζ = 1/2": [51, 100, 104, 112, 132, 150, 178, 188, 191, 199, 200, 212, 228, 229, 244, 258, 263, 266, 267, 284, 293, 320, 329, 336, 354, 378, 392, 411, 440, 448, 469, 493, 505, 522, 541, 557, 560, 565, 604, 753, 832, 861, 867, 908, 913, 916, 960, 968]}, "(0, ζ, 0)": {"ζ = 0": [0, 0, 0, 102, 103, 144, 146, 152, 178, 192, 207, 224, 226, 236, 258, 275, 284, 290, 293, 296, 304, 316, 325, 348, 348, 372, 383, 422, 437, 472, 481, 489, 503, 534, 537, 549, 560, 567, 582, 745, 825, 837, 865, 883, 897, 927, 986, 1022], "ζ = 1/4*": [57, 75, 91, 111, 125, 138, 156, 165, 182, 192, 203, 217, 223, 237, 254, 261, 274, 278, 285, 295, 304, 315, 325, 350, 356, 373, 381, 419, 432, 456, 485, 493, 507, 517, 535, 554, 557, 565, 603, 751, 825, 837, 865, 883, 902, 924, 957, 1037], "ζ = 1/2": [77, 86, 112, 120, 128, 155, 174, 179, 190, 199, 206, 209, 223, 235, 244, 251, 257, 278, 286, 286, 292, 312, 321, 357, 358, 364, 391, 403, 443, 444, 489, 491, 493, 526, 544, 546, 556, 562, 616, 757, 825, 837, 868, 879, 898, 926, 941, 1043]}, "(0, 0, ζ)": {"ζ = 0": [0, 0, 0, 102, 102, 144, 147, 157, 178, 207, 209, 224, 227, 242, 258, 277, 284, 288, 293, 298, 315, 316, 325, 348, 348, 352, 383, 392, 422, 445, 489, 491, 533, 535, 537, 560, 564, 567, 692, 745, 820, 837, 866, 883, 909, 927, 986, 996], "ζ = 1/4*": [51, 56, 74, 101, 113, 133, 148, 160, 194, 202, 212, 222, 235, 244, 254, 269, 277, 286, 292, 299, 312, 321, 327, 344, 353, 357, 390, 393, 415, 443, 476, 509, 522, 530, 542, 549, 566, 571, 699, 739, 821, 836, 870, 881, 910, 926, 984, 999], "ζ = 1/2": [70, 85, 93, 95, 122, 139, 159, 161, 182, 206, 221, 233, 239, 243, 255, 255, 272, 276, 290, 306, 312, 325, 331, 342, 354, 358, 391, 405, 407, 440, 473, 507, 522, 527, 540, 542, 568, 575, 714, 725, 822, 836, 875, 876, 910, 925, 984, 1002]}}, "density_of_states": {"bin_width_cm-1": 100, "percent_of_modes": [5, 15, 22, 16, 9, 13, 2, 2, 9, 7, 1]}, "mean_frequency_cm-1": 426, "mean_frequency_by_element_cm-1": {"Ca": 201, "Zr": 226, "Ti": 310, "Si": 580, "O": 472}, "debye_temperature_of_the_mean_frequency_K": 818, "widest_gap_cm-1": 59, "branch_groups": [{"branches": 40, "range_cm-1": [0, 759], "kinetic_energy_percent": {"O": 61, "Ca": 15}}, {"branches": 8, "range_cm-1": [818, 1048], "kinetic_energy_percent": {"O": 70, "Si": 29}}], "zero_point_energy_meV_per_atom": 79.3, "vibrational_free_energy_meV_per_atom": {"50 K": 79, "100 K": 78, "200 K": 71, "298 K": 57, "600 K": -19, "1000 K": -174}, "vibrational_entropy_J_per_K_mol_atoms": {"50 K": 0.8, "100 K": 3.6, "200 K": 10.5, "298 K": 16.7, "600 K": 30.9, "1000 K": 42.8}, "isochoric_heat_capacity_J_per_K_mol_atoms": {"50 K": 2.0, "100 K": 6.6, "200 K": 13.6, "298 K": 17.6, "600 K": 22.4, "1000 K": 23.9}, "isochoric_specific_heat_at_298_K_J_per_g_K": 0.645, "mean_on_site_force_constant_N_per_m": {"Ca": 122, "Zr": 377, "Ti": 350, "Si": 702, "O": 269}, "rms_displacement_along_one_axis_at_298_K_Å": {"Ca": 0.104, "Zr": 0.065, "Ti": 0.066, "Si": 0.063, "O": 0.082}, "rms_displacement_along_one_axis_at_0_K_Å": {"Ca": 0.053, "Zr": 0.034, "Ti": 0.039, "Si": 0.04, "O": 0.056}, "rms_displacement_by_axis_at_298_K_Å": {"Ca": {"a": 0.088, "b": 0.077, "c": 0.145}, "Zr": {"a": 0.072, "b": 0.063, "c": 0.063}, "Ti": {"a": 0.067, "b": 0.065, "c": 0.063}, "Si": {"a": 0.061, "b": 0.057, "c": 0.072}, "O": {"a": 0.08, "b": 0.078, "c": 0.087}}}, "ground_state": {"method": "r²SCAN", "program": "dft", "energy_above_hull_meV_per_atom": 10, "magnetic_order": "none"}, "notes_on_the_results": {"notes": ["The zone's boundary is listed only where a wave doubles the cell. The softest mode there has 42% of its kinetic energy on Ca, 31% on Zr and 17% on O. Ca moves furthest."]}, "run_times": {"this_property": ["r²SCAN single point, 55 runs (16 atoms, 64 k-points): 16 to 23 s each on 4 vCPUs (AMD EPYC), summing to 18 min.", "r²SCAN single point, 177 runs (32 atoms, 32 k-points): 6 to 18 s each on 16 vCPUs (AMD EPYC), summing to 35 min.", "r²SCAN DFPT permittivity and Born charges with their ground state (16 atoms, 60 k-points, further k-points of its own for the field's response): 15 s on 16 vCPUs (AMD EPYC).", "phonopy, phonon spectrum and thermal properties from given force constants (16 atoms): 9 s on 4 vCPUs (AMD EPYC).", "phonopy, phonon density of states from given force constants (16 atoms): 4 s on 4 vCPUs (AMD EPYC).", "phonopy, phonon dispersion from given force constants (16 atoms): 2 s on 4 vCPUs (AMD EPYC).", "Together these used 11 vCPU-hours."]}}